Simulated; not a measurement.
{"formula": "K2ScHCl6", "space_group": "C2/m", "property": "effective masses", "method": {"name": "r²SCAN+rVV10 without spin–orbit coupling or phonons, as the bare bands' conductivity masses, averaged over each edge's carriers at 300 K", "program": "The DFT code and BoltzTraP2 26.3.1"}, "notes": ["A carrier's mass is the harmonic mean over directions.", "The distance to the next band is the least at one k-point, among the states within 0.1 eV of the edge.", "Values are capped at 50 mₑ. A heavier mass is only rough, and the interpolation's noise can make it far too light.", "Coordinates of k are in the reciprocal axes of the conventional cell.", "The remaining notes are on the crystal's structure and ground state.", "The gap of a halide in r²SCAN+rVV10 is typically 25 to 35% too narrow, by our tests."], "caution": "Some of these results are doubtful; see the notes after them.", "structure": {"cell": {"a": 9.184, "b": 11.162, "c": 6.6, "beta": 132.9}, "sites": [["K", "4g", 0, 0.2699, 0], ["Sc", "2c", 0, 0, 0.5], ["H", "2a", 0, 0, 0], ["Cl", "4h", 0, 0.2233, 0.5], ["Cl", "4i", 0.1748, 0, 0.0111], ["Cl", "4i", 0.3187, 0, 0.6344]], "relaxed_in": "r²SCAN+rVV10", "starting_structure": "a calculated one from the Alexandria database"}, "values": {"electron_mass_mₑ": 8.8, "electron_masses_by_direction_mₑ": {"at 4° from c": 3.8, "along b": 20, "at 4° from the normal to the bc plane": 36}, "electron_density_of_states_mass_mₑ": 20, "effective_density_of_conduction_states_at_300_K_per_cm3": 2.2e+21, "conduction_bottom_at": "zone-boundary point k = (0, 1, 0)", "distance_to_the_next_conduction_band_eV": 0.0, "hole_mass_mₑ": 1.4, "hole_masses_by_direction_mₑ": {"at 9° from the normal to the ab plane": 0.66, "at 9° from a": 1.6, "along b": "over 50"}, "hole_density_of_states_mass_mₑ": 3.7, "effective_density_of_valence_states_at_300_K_per_cm3": 1.8e+20, "valence_top_at": "zone-boundary point k = (0, 1, 0)", "distance_to_the_next_valence_band_eV": 0.05}, "ground_state": {"method": "r²SCAN+rVV10", "program": "dft", "energy_above_hull_meV_per_atom": 34, "magnetic_order": "none"}, "notes_on_the_results": {"notes": ["Holes, whose edge lies at the zone-boundary point k = (0, 1, 0): 0.66 mₑ at 9° from the normal to the ab plane, 1.61 at 9° from a and 94 along b, with a harmonic mean of 1.40. Their density-of-states mass, with all bands and valleys, is 3.69 mₑ. At the edge's own wavevector, the next band lies 0.46 eV lower. Among the states within 0.1 eV of the edge, that vertical distance falls to about 0.05 eV.", "The remaining notes are on the crystal's structure and ground state.", "The crystal's relaxation began in space group P-1 with 10 atoms in the primitive cell, and ended within 0.03 Å of the higher symmetry of space group C2/m."], "on_the_method": {"known_error": "We have no test on bands as narrow as its electrons', whose masses depend strongly on the functional, and whose real carriers often hop as small polarons, while in our tests the holes' masses of nine semiconductors were 13% off HSE06's."}}, "run_times": {"this_property": ["r²SCAN+rVV10 single point with band energies, 5 runs (10 atoms, 48 k-points): from 10 s (bands at 320 k-points) to 16 s (bands at 265 k-points) on 16 vCPUs (Intel Xeon), summing to 64 s.", "r²SCAN+rVV10 single point with band energies (10 atoms, 48 k-points, bands at 1 k-point): 12 s on 4 vCPUs (Intel Xeon).", "BoltzTraP2, band interpolation and Boltzmann transport (10 atoms, 7 bands, 655 irreducible k-points): 15 s on 4 vCPUs (Intel Xeon).", "Together these used 19 vCPU-minutes."]}}